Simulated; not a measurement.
{"formula": "Ca6P2NS", "space_group": "P2_1/c", "property": "electric field gradients and quadrupole couplings", "method": {"name": "r²SCAN", "program": "dft", "known_error": "In our tests on 74 crystals, none a known magnet or with a U, 83 quadrupole couplings lay typically 10% from the measured ones, but small ones can be far off, and in four salts with nearly degenerate d orbitals Fe's Mössbauer splittings were mostly 1.6 to 3 times too large."}, "notes": ["The gradients are for atoms at rest. Vzz is the tensor's principal value of largest size. A coupling is the size of eQVzz/h, for the isotope's tabulated quadrupole moment Q (Stone, IAEA, INDC(NDS)-0833, 2021). A site's number counts its element's sites in the structure's order.", "The gradients are those of the magnetic state, whose order, uneven filling of the orbitals or slight distortion can give a site a gradient or an asymmetry that the structure's symmetry forbids. Where it makes a site's atoms differ, the largest is given. An NQR line leaves out the hyperfine field of that order, which would split it."], "caution": "Some of these results are doubtful; see the notes after them.", "structure": {"cell": {"a": 6.629, "b": 7.381, "c": 11.658, "beta": 124.38}, "sites": [["Ca", "4e", 0.1069, 0.0479, 0.2323], ["Ca", "4e", 0.232, 0.7093, 0.0645], ["Ca", "4e", 0.3595, 0.1731, 0.0613], ["P", "4e", 0.2861, 0.0909, 0.7491], ["N", "2a", 0, 0, 0], ["S", "2d", 0.5, 0, 0.5]], "relaxed_in": "r²SCAN", "starting_structure": "a calculated one from the Alexandria database"}, "values": {"sites": {"Ca1": {"Vzz_1e21_V_per_m2": 3.95, "asymmetry": 0.73, "isotope": "43Ca", "quadrupole_coupling_size_MHz": 3.89, "highest_NQR_line_MHz": 0.787}, "Ca2": {"Vzz_1e21_V_per_m2": -4.69, "asymmetry": 0.14, "isotope": "43Ca", "quadrupole_coupling_size_MHz": 4.63, "highest_NQR_line_MHz": 0.99}, "Ca3": {"Vzz_1e21_V_per_m2": -3.86, "asymmetry": 0.36, "isotope": "43Ca", "quadrupole_coupling_size_MHz": 3.81, "highest_NQR_line_MHz": 0.805}, "P": {"Vzz_1e21_V_per_m2": -1.88, "asymmetry": 0.51}, "N": {"Vzz_1e21_V_per_m2": -1.46, "asymmetry": 0.85, "Vzz_axis": "at 40° to its shortest bond (to Ca)", "isotope": "14N", "quadrupole_coupling_size_MHz": 0.722, "highest_NQR_line_MHz": 0.695}, "S": {"Vzz_1e21_V_per_m2": -2.7, "asymmetry": 0.93, "isotope": "33S", "quadrupole_coupling_size_MHz": 4.54, "highest_NQR_line_MHz": 2.57}}}, "ground_state": {"method": "r²SCAN", "program": "dft", "energy_above_hull_meV_per_atom": 91, "magnetic_order": "ferromagnetic", "kind_of_order_is_decided_in_this_method": false}, "notes_on_the_results": {"notes": ["By Löwdin's projections, N's p orbital along the axis of Vzz holds 1.48 electrons, and the two across it 1.44 each on average. These counts move charge from anions to cations, so they compare only between sites with like neighbours, and to about 0.03 electron. In our tests an imbalance of under 0.2 electron followed the gradient poorly.", "At Ca1, Ca2, Ca3, P and S, a coarser mesh of k-points may change the gradient by up to a quarter, or by 0.04 × 10²¹ V/m² where it is small.", "Where the asymmetry is near 1, Vzz's sign and axis say little.", "The remaining notes are on the crystal's structure and ground state.", "DFT often gives a metal weak moments that the real one lacks, so this one's may not be real.", "The ground state's bands, in r²SCAN, touch or overlap only slightly, and that functional can close a real gap."]}, "run_times": {"this_property": ["r²SCAN single point with electric field gradients, 2 runs (20 atoms, spin-polarised): 54 s (200 k-points) and 3.1 min (420 k-points) on 16 vCPUs.", "r²SCAN single point (20 atoms, 200 k-points, spin-polarised): 2.1 min on 16 vCPUs (Intel Xeon).", "Together these used 99 vCPU-minutes."]}}